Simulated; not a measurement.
{"formula": "K2ScPuO6", "space_group": "Fm-3m", "property": "relaxed structure and formation energy", "method": {"name": "r²SCAN+U (U = 1 eV on Pu)", "program": "dft", "known_error": "On 18 oxides and halides of Np and Pu in our tests, each left out of the fit of its elements' energies, it missed measured formation enthalpies by 0.04 eV per atom on average, but, partly against estimated enthalpies, it put some halides 0.05 to 0.27 too low."}, "notes": ["A learned potential took the relaxation's first steps, and DFT finished it. No distortion of lower symmetry was looked for, except any that an order of spins or orbitals brings, so the crystal may be unstable against one.", "The values with spin–orbit coupling rest on a further run, with no atom moved and the spins started along c. All the others leave it out.", "The hull is built from a list of measured and predicted phases of these elements, in the same method. Most of those were relaxed by a learned potential and then loosely by DFT, which in a few left the potential's cell as it was.", "The energies of the metals with a U, and of O₂, F₂ and Cl₂, each have a shift that is fitted to measured formation enthalpies.", "The density takes Pu's mass number as 244.", "The formation energy is relative to bcc K, hcp Sc (ferromagnetic in r²SCAN, unlike the real metal; the moments lower that metal by about 40 meV per Sc atom), Pu's fitted energy and O₂'s fitted energy.", "Our list of phases has no other structure of this formula, so none was compared.", "The moments on plutonium are the spins alone, without the orbital moment, which opposes the spin and is usually as large or larger. The real moments on plutonium, and their order, may be quite different, or they may vanish.", "Plutonium has no stable isotope, so this crystal is radioactive.", "Its gap is called direct or indirect in the zone of the magnetic cell, which is twice as large as the crystal's primitive cell and folds its bands.", "The formation energy isn't corrected for spin–orbit coupling.", "In our tests on NpO₂ and PuO₂, the gap in r²SCAN+U was 0.9 to 1.4 eV too narrow (against the measured gaps in McCleskey et al., J. Appl. Phys. 113, 013515, 2013).", "With spin–orbit coupling a gap in r²SCAN+U is usually too narrow, so it needn't be nearer the real one than the gap without.", "r²SCAN+U can choose the wrong magnetic order, or give one to a crystal that really has none."], "caution": "Some of these results are doubtful; see the notes after them.", "structure": {"cell": {"a": 8.23}, "sites": [["K", "8c", 0.25, 0.25, 0.25], ["Sc", "4a", 0, 0, 0], ["Pu", "4b", 0.5, 0.5, 0.5], ["O", "24e", 0.2566, 0, 0]], "relaxed_in": "r²SCAN+U (U = 1 eV on Pu)", "before_relaxation": {"source": "a calculated one from the Alexandria database", "space_group": "Fm-3m", "cell": {"a": 8.322}, "sites": [["K", "8c", 0.25, 0.25, 0.25], ["Sc", "4a", 0, 0, 0], ["Pu", "4b", 0.5, 0.5, 0.5], ["O", "24e", 0.2566, 0, 0]]}}, "values": {"formation_energy_eV_per_atom": -2.696, "energy_above_hull_meV_per_atom": 18, "band_gap_eV": 1.98, "gap_is_direct": false, "least_direct_gap_eV": 1.99, "density_g_per_cm3": 5.52, "volume_Å3_per_atom": 13.93, "magnetic_order": "antiferromagnetic", "kind_of_order_is_decided_in_this_method": true, "net_moment_μB_per_formula_unit": 0.0, "band_gap_with_spin_orbit_eV": 1.66, "dimensions_of_bonding": 3, "is_polar": false, "nearest_neighbours_Å": {"Pu–O": 2.0, "Sc–O": 2.11, "K–O": 2.91}, "neighbours": {"K": "12 O at 2.91 Å [KO₁₂ cuboctahedron]", "Sc": "6 O at 2.11 Å [ScO₆ octahedron]", "Pu": "6 O at 2.00 Å [PuO₆ octahedron]", "O": "1 Pu at 2.00 Å, 1 Sc at 2.11 Å and 4 K at 2.91 Å"}, "shortest_distances_of_other_pairs_Å": {"K–Sc": 3.56, "K–Pu": 3.56}, "lowest_mixture_of_other_formulas": [{"formula": "K2PuO4", "space_group": "I4/mmm", "share_of_atoms": 0.467, "formation_energy_eV_per_atom": -2.456, "structure_is_from": "the Materials Project"}, {"formula": "Sc2O3", "space_group": "Ia-3", "share_of_atoms": 0.25, "formation_energy_eV_per_atom": -3.946, "structure_is_from": "the Materials Project"}, {"formula": "K2Pu2O7", "space_group": "P-1", "share_of_atoms": 0.183, "formation_energy_eV_per_atom": -2.598, "structure_is_by_analogy": true}, {"formula": "KO2", "space_group": "Immm", "share_of_atoms": 0.1, "formation_energy_eV_per_atom": -1.043, "structure_is_by_analogy": true}], "energy_above_that_mixture_meV_per_atom": 18}, "notes_on_the_results": {"notes": ["Through its 6 O, Sc shares corners with 6 Pu. Through its 6 O, Pu shares corners with 6 Sc. That count leaves out K.", "The relaxed crystal is itself among the listed phases, one from Alexandria.", "Occupations of the f shells' natural orbitals, out of 1 for each spin, with U = 1 eV on Pu: Pu, majority 0.99, 0.49 × 3, 0.24 × 3 and minority 0.34 × 3, 0.21 × 3, 0.00. These 5f orbitals are found without spin–orbit coupling, which would mix them, so the real states are combinations of them.", "The electrons with a U may settle in several states, and this is the lowest that a search found in this cell."]}, "run_times": {"relaxation_and_ground_state": ["The learned potential PET-OMat, first guess at the structure, which DFT may not use (10 atoms): 9 s on 4 vCPUs (AMD EPYC).", "r²SCAN+U single point, 11 runs: from 6 s (10 atoms, 4×4×4 k-mesh, light settings) to 46 s (10 atoms, 8×8×8 k-mesh, spin-polarised) on 4 vCPUs (Intel Xeon), summing to 4.2 min.", "r²SCAN+U single point (20 atoms, 256 k-points, spin-polarised): 35 s on 16 vCPUs (Intel Xeon).", "r²SCAN+U search for the lowest filling of the orbitals, 2 runs (16 k-points, spin-polarised, light settings): 17 s (20 atoms) and 33 s (10 atoms) on 4 vCPUs (Intel Xeon).", "r²SCAN+U relaxation (10 atoms, 4×4×4 k-mesh, spin-polarised, 3 steps): 26 s on 4 vCPUs (Intel Xeon).", "r²SCAN+U single point with band energies, 2 runs (20 atoms, 256 k-points, spin-polarised): 23 s (bands at 35 k-points) and 61 s (bands at 39 k-points) on 16 vCPUs.", "r²SCAN+U single point with band energies (20 atoms, 25 k-points, bands at 9 k-points, spin-polarised): 42 s on 4 vCPUs (Intel Xeon).", "r²SCAN+U+SOC single point with band energies, 2 runs (20 atoms, 25 k-points): 95 s (bands at 9 k-points) and 5.7 min (with a search for the band edges over many further k-points) on 16 vCPUs.", "Together these used 2.9 vCPU-hours."]}}